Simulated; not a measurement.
{"formula": "Ag2CuCdCl6", "space_group": "P1", "property": "relaxed structure and formation energy", "method": {"name": "r²SCAN+U (U = 3 eV on Cu)", "program": "dft", "known_error": "On oxides, oxysalts and halides of mono- and divalent Cu in our tests, each left out of the fit of its elements' energies, it missed measured formation enthalpies by 0.02 eV per atom on average. Its competing phases and elements may have used any of our builds. Put on one zero, their energies agreed within 0.13 meV per atom in nine of ten, but about one magnetic run in fifty ended in another state."}, "notes": ["The hull is built from a list of measured and predicted phases of these elements, in the same method. Most of those were relaxed by a learned potential and then loosely by DFT, which in a few left the potential's cell as it was.", "The energies of the metals with a U, and of O₂, F₂ and Cl₂, each have a shift that is fitted to measured formation enthalpies.", "A label such as Ag1 counts that element's sites, in the structure's order.", "The formation energy is relative to fcc Ag, Cu's fitted energy, hcp Cd and Cl₂'s fitted energy.", "Our list of phases has no other structure of this formula, so none was compared.", "Its gap is called direct or indirect in the zone of the magnetic cell, which is twice as large as the crystal's primitive cell and folds its bands.", "In our tests on five chlorides and bromides, the gap in r²SCAN with a U was up to 1.5 eV too narrow.", "r²SCAN+U can choose the wrong magnetic order, or give one to a crystal that really has none.", "Where Cu is beyond divalent, the gap and the moments can be false: r²SCAN with a U gave both to LaCuO₃, whose films are paramagnetic metals (Wang et al., arXiv:2504.07369, 2025)."], "caution": "Some of these results are doubtful; see the notes after them.", "structure": {"cell": {"a": 6.559, "b": 6.604, "c": 6.802, "alpha": 62.59, "beta": 90.09, "gamma": 63.69}, "sites": [["Ag", "1a", 0, 0, 0], ["Ag", "1a", 0.4824, 0.0213, 0.5029], ["Cu", "1a", 0.1996, 0.5793, 0.6312], ["Cd", "1a", 0.7012, 0.5773, 0.1369], ["Cl", "1a", 0.0935, 0.4689, 0.384], ["Cl", "1a", 0.3031, 0.7134, 0.8557], ["Cl", "1a", 0.421, 0.7239, 0.3879], ["Cl", "1a", 0.5909, 0.0555, 0.8753], ["Cl", "1a", 0.8134, 0.1008, 0.3472], ["Cl", "1a", 0.9662, 0.4552, 0.8551]], "relaxed_in": "r²SCAN+U (U = 3 eV on Cu)", "before_relaxation": {"source": "a calculated one from the Alexandria database", "space_group": "P1", "cell": {"a": 6.558, "b": 6.748, "c": 6.883, "alpha": 64.01, "beta": 89.8, "gamma": 65.18}, "sites": [["Ag", "1a", 0, 0, 0], ["Ag", "1a", 0.4583, 0.0371, 0.4913], ["Cu", "1a", 0.1827, 0.5929, 0.6081], ["Cd", "1a", 0.6911, 0.5826, 0.1151], ["Cl", "1a", 0.085, 0.477, 0.3656], ["Cl", "1a", 0.2789, 0.7356, 0.8245], ["Cl", "1a", 0.4015, 0.7445, 0.3645], ["Cl", "1a", 0.6041, 0.0298, 0.8629], ["Cl", "1a", 0.7771, 0.1334, 0.3079], ["Cl", "1a", 0.9703, 0.4429, 0.8422]]}}, "values": {"formation_energy_eV_per_atom": -0.841, "energy_above_hull_meV_per_atom": 44, "band_gap_eV": 0.61, "gap_is_direct": false, "least_direct_gap_eV": 0.67, "density_g_per_cm3": 4.43, "volume_Å3_per_atom": 22.65, "magnetic_order": "antiferromagnetic", "kind_of_order_is_decided_in_this_method": true, "net_moment_μB_per_formula_unit": 0.0, "dimensions_of_bonding": 3, "is_polar": true, "nearest_neighbours_Å": {"Cu–Cl": 2.3, "Cd–Cl": 2.51, "Ag–Cl": 2.57}, "neighbours": {"Ag1 and Ag2": "6 Cl at 2.57 to 3.32 Å [AgCl₆ octahedron, uneven bonds, angles 66 to 115°]", "Cu": "6 Cl (4 at 2.30 to 2.35 and 2 at 2.85 Å) [CuCl₆ octahedron, uneven bonds, angles 86 to 95°]", "Cd": "6 Cl at 2.51 to 2.76 Å [CdCl₆ octahedron, angles 85 to 98°]", "Cl1, Cl2, Cl3 and Cl6": "1 Cu at 2.30 to 2.35 Å, 2 Ag (1 at 2.60 to 2.65 and 1 at 2.99 to 3.32 Å) and 1 Cd at 2.68 to 2.76 Å", "Cl4 and Cl5": "1 Cd at 2.51 to 2.54 Å, 2 Ag at 2.57 to 2.87 Å and 1 Cu at 2.85 Å"}, "shortest_distances_of_other_pairs_Å": {"Ag–Cu": 3.69, "Ag–Cd": 3.72}, "lowest_mixture_of_other_formulas": [{"formula": "AgCl", "space_group": "Fm-3m", "share_of_atoms": 0.4, "formation_energy_eV_per_atom": -0.63, "structure_is_from": "the Materials Project"}, {"formula": "CdCl2", "space_group": "R-3m", "share_of_atoms": 0.3, "formation_energy_eV_per_atom": -1.362, "structure_is_from": "the Materials Project"}, {"formula": "CuCl2", "space_group": "C2/m", "share_of_atoms": 0.3, "formation_energy_eV_per_atom": -0.75, "structure_is_from": "the Materials Project"}], "energy_above_that_mixture_meV_per_atom": 44}, "notes_on_the_results": {"notes": ["DFT reaches this structure both by itself and after a learned potential has taken the relaxation's first steps. No distortion of lower symmetry was looked for, except any that an order of spins or orbitals brings, so the crystal may be unstable against one.", "Through its 6 Cl, Ag1 shares a face with 1 Cu, edges with 3 Cd, and corners with 6 Ag (Ag–Cl–Ag 111 to 125°) and 3 Cu. Through its 6 Cl, Ag2 shares a face with 1 Cd, edges with 3 Cu, and corners with 6 Ag (Ag–Cl–Ag 111 to 125°) and 3 Cd. Through its 6 Cl, Cu shares a face with 1 Ag, edges with 3 Ag, and corners with 3 Ag and 6 Cd. Through its 6 Cl, Cd shares a face with 1 Ag, edges with 3 Ag, and corners with 3 Ag and 6 Cu.", "Occupations of the d shells' natural orbitals, out of 1 for each spin, with U = 3 eV on Cu: Cu, majority 1.00 × 3, 0.99 × 2 and minority 1.00 × 3, 0.99, 0.49.", "The electrons with a U may settle in several states, and this is the lowest that a search found in this cell."]}, "run_times": {"relaxation_and_ground_state": ["The learned potential PET-MAD, first guess at the structure, which DFT may not use (10 atoms): 16 s on 4 vCPUs (AMD EPYC).", "r²SCAN+U single point, 9 runs (10 atoms): from 16 s (48 k-points, light settings) to 44 s (48 k-points, spin-polarised) on 4 vCPUs (Intel Xeon), summing to 5.5 min.", "r²SCAN+U single point, 13 runs (spin-polarised): from 14 s (20 atoms, 18 k-points, light settings) to 1.9 min (20 atoms, 90 k-points) on 16 vCPUs, summing to 6.8 min.", "r²SCAN+U search for the lowest filling of the orbitals, 3 runs (spin-polarised, light settings): from 25 s (10 atoms, 12 k-points) to 44 s (20 atoms, 8 k-points) on 4 vCPUs (Intel Xeon), summing to 98 s.", "r²SCAN+U relaxation, 3 runs (10 atoms, spin-polarised): from 20 s (48 k-points, 2 steps) to 66 s (100 k-points, 6 steps) on 16 vCPUs (Intel Xeon), summing to 1.9 min.", "r²SCAN+U single point with band energies, 2 runs (20 atoms, 90 k-points, spin-polarised): 2.2 min (bands at 68 k-points) and 2.8 min (bands at 133 k-points) on 16 vCPUs (Intel Xeon).", "Together these used 4.1 vCPU-hours."]}}